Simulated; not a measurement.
{"formula": "CePtSn", "space_group": "Pnma", "property": "band gap", "method": {"name": "HSE06, without phonons or spin–orbit coupling", "program": "dft", "known_error": "In our tests HSE06 closed several narrow gaps, of up to 0.3 eV, and an optical one of 0.75 eV. A zero can also be false where the real crystal has a lower symmetry."}, "notes": ["The remaining notes are on the crystal's structure and ground state.", "r²SCAN leaves the 4f electron of trivalent Ce at the Fermi level, which can make an insulator a metal. A partly filled 4f shell has several states in r²SCAN, and a calculation can end in one that is up to 0.1 eV per atom above the lowest.", "r²SCAN can give a metal moments that are too large, or that the real one lacks, and can choose the wrong order."], "caution": "The crystal's structure or ground state is in some doubt; see the notes after the results.", "values": {"band_gap_eV": 0.0}, "structure": {"cell": {"a": 7.489, "b": 4.658, "c": 8.039}, "sites": [["Ce", "4c", 0.0131, 0.25, 0.1977], ["Pt", "4c", 0.2861, 0.25, 0.9112], ["Sn", "4c", 0.1764, 0.25, 0.5842]], "relaxed_in": "r²SCAN", "starting_structure": "a measured one from the Crystallography Open Database"}, "ground_state": {"method": "r²SCAN", "program": "dft", "energy_above_hull_meV_per_atom": 0, "band_gap_eV": 0.0, "band_gap_with_spin_orbit_eV": 0.0, "magnetic_order": "antiferromagnetic", "kind_of_order_is_decided_in_this_method": false}, "notes_on_the_results": {"notes": ["The remaining notes are on the crystal's structure and ground state.", "The crystal's relaxation began in space group Pna2_1 with 12 atoms in the primitive cell, and ended within 0.03 Å of the higher symmetry of space group Pnma.", "The magnetic order is undecided, since the lowest states are too close to rank with confidence."]}, "run_times": {"this_property": ["HSE06 single point with band energies, 2 runs (24 atoms, 36 k-points, bands at 13 k-points, spin-polarised): 50 to 73 min each on 32 vCPUs (AMD EPYC).", "PBEsol+U single point, 2 runs (24 atoms, 4 k-points, spin-polarised): 40 to 81 s each on 4 vCPUs (AMD EPYC).", "PBEsol+U search for the lowest filling of the orbitals (24 atoms, 4 k-points, spin-polarised, light settings): 2.4 min on 4 vCPUs (AMD EPYC).", "Together these used 66 vCPU-hours."]}}